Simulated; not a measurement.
{"formula": "Pd3Ag4Au2", "space_group": "C2/m", "property": "Mössbauer parameters", "of": {"nucleus": "197Au"}, "method": {"name": "r²SCAN", "program": "dft", "known_error": "Those of linear gold(I) were 11 to 38% too small, and those of square-planar gold(III) up to 1.9 mm/s off, most of all where the measured one is near zero."}, "notes": ["Spin–orbit coupling is left out, which can move the gradients at and beside Au. In our tests it moved some heavy elements' by next to nothing, and Bi's in Bi₂Se₃ by over half."], "values": {"sites": {"Au": {"isomer_shift_mm_per_s": null, "quadrupole_splitting_mm_per_s": -0.49, "Vzz_1e21_V_per_m2": -4.4, "asymmetry": 0.61, "Vzz_axis": "towards a neighbouring Pd"}}}, "structure": {"cell": {"a": 11.918, "b": 4.085, "c": 6.409, "beta": 108.23}, "sites": [["Pd", "2a", 0, 0, 0], ["Pd", "4i", 0.4423, 0, 0.6623], ["Ag", "4i", 0.1087, 0, 0.6681], ["Ag", "4i", 0.338, 0, 0.0018], ["Au", "4i", 0.2196, 0, 0.3295]], "relaxed_in": "r²SCAN", "starting_structure": "a calculated one from the Alexandria database"}, "ground_state": {"method": "r²SCAN", "program": "dft", "energy_above_hull_meV_per_atom": 8, "magnetic_order": "none"}, "notes_on_the_results": {"notes": ["The parameters are for atoms at rest. Velocities are for the γ ray of 77.3 keV. The splitting has the sign of eQVzz, for the ground level's tabulated quadrupole moment Q of +547 mb (Stone, IAEA, INDC(NDS)-0833, 2021).", "At Au the isomer shift comes out as +0.97 mm/s.", "By Löwdin's projections in the DFT code, Au's d orbitals hold 9.78 electrons, and dxy + dx²−y² − (dxz + dyz)/2 − dz² is +0.01, with z along the axis of Vzz. These counts move charge from anions to cations, so they compare only between sites with like neighbours, and to about 0.03 electron. A positive imbalance makes Vzz more positive, but uneven p orbitals, which aren't counted, often outweigh it.", "The isomer shift is against a source in Pt, from the density at the nucleus by a straight line that is fitted to the measured shifts of 12 sites. It misses those by nearly a fifth of their range, so the shift isn't given as a value."]}, "run_times": {"this_property": ["r²SCAN single point with electric field gradients (9 atoms, 2,640 k-points): 80 s on 16 vCPUs (Intel Xeon).", "r²SCAN single point with electric field gradients on a coarser k-mesh as a check (9 atoms, 1,440 k-points): 29 s on 16 vCPUs (Intel Xeon).", "r²SCAN single point (9 atoms, 672 k-points): 19 s on 16 vCPUs (AMD EPYC).", "Together these used 34 vCPU-minutes."]}}